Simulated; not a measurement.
{"formula": "Na2RuF6", "space_group": "P4_2/mnm", "property": "relaxed structure and formation energy", "method": {"name": "r²SCAN", "program": "our DFT code", "known_error": "On oxides and halides in our tests, it missed measured formation enthalpies by 0.07 eV per atom and volumes by 1% on average. Its competing phases and elements may have used any of our builds. Put on one zero, their energies agreed within 0.13 meV per atom in nine of ten, but about one magnetic run in fifty ended in another state."}, "notes": ["A learned potential took the relaxation's first steps, and DFT finished it. No distortion of lower symmetry was looked for, except any that an order of spins or orbitals brings, so the crystal may be unstable against one.", "The hull is built from a list of measured and predicted phases of these elements, in the same method. Most of those were relaxed by a learned potential and then loosely by DFT, which in a few left the potential's cell as it was.", "In our tests the cohesive energies of 22 transition metals missed by 0.4 eV per atom on average, and a compound carries its elements' errors in proportion.", "A label such as F1 counts that element's sites, in the structure's order.", "The formation energy is relative to bcc Na, hcp Ru and F₂ molecules.", "Its gap is called direct or indirect in the zone of the magnetic cell, which is twice as large as the crystal's primitive cell and folds its bands.", "The calculation leaves out spin–orbit coupling, which is strong on Ru, and can change or remove the moments, and with them the order and any gap.", "r²SCAN can choose the wrong magnetic order, or give one to a crystal that really has none."], "caution": "Some of these results are doubtful; see the notes after them.", "values": {"formation_energy_eV_per_atom": -2.527, "energy_above_hull_meV_per_atom": 0, "cohesive_energy_eV_per_atom": 4.05, "band_gap_eV": 0.77, "gap_is_direct": true, "least_direct_gap_eV": 0.77, "density_g_per_cm3": 3.49, "volume_Å3_per_atom": 13.8, "magnetic_order": "antiferromagnetic", "kind_of_order_is_decided_in_this_method": false, "net_moment_μB_per_formula_unit": 0.0, "dimensions_of_bonding": 3, "is_polar": false, "nearest_neighbours_Å": {"Ru–F": 1.89, "Na–F": 2.23}, "neighbours": {"Na": "6 F (2 at 2.23, 2 at 2.30 and 2 at 2.33 Å) [NaF₆ octahedron, angles 69 to 102°]", "Ru": "6 F (2 at 1.89 and 4 at 1.95 Å) [RuF₆ octahedron, angles 84 to 96°]", "F1": "1 Ru at 1.89 Å and 2 Na at 2.33 Å", "F2": "1 Ru at 1.95 Å and 2 Na at 2.23 and 2.30 Å"}, "shortest_distances_of_other_pairs_Å": {"Na–Ru": 3.35, "Na–Na": 3.35}, "lowest_mixture_of_other_formulas": [{"formula": "Na3RuF6", "space_group": "P2_1/c", "share_of_atoms": 0.556, "formation_energy_eV_per_atom": -2.581, "structure_is_by_analogy": true}, {"formula": "NaRuF6", "space_group": "R-3", "share_of_atoms": 0.444, "formation_energy_eV_per_atom": -2.326, "structure_is_by_analogy": true}], "energy_above_that_mixture_meV_per_atom": -59}, "structure": {"cell": {"a": 4.972, "c": 10.046}, "sites": [["Na", "4e", 0, 0, 0.3332], ["Ru", "2a", 0, 0, 0], ["F", "4f", 0.2691, 0.2691, 0], ["F", "8j", 0.3151, 0.3151, 0.3557]], "relaxed_in": "r²SCAN", "before_relaxation": {"source": "a calculated one from the Alexandria database", "space_group": "P4_2/mnm", "cell": {"a": 5.09, "c": 10.166}, "sites": [["Na", "4e", 0, 0, 0.3343], ["Ru", "2a", 0, 0, 0], ["F", "4f", 0.2688, 0.2688, 0], ["F", "8j", 0.3159, 0.3159, 0.3568]]}}, "notes_on_the_results": {"notes": ["The lowest orders that were compared lie within 1 meV per magnetic atom of each other, so in this method the crystal would order only below about 10 K, if at all, unless other pairs of spins couple more strongly.", "Through its 6 F, Na shares edges with 1 Na and 1 Ru, and corners with 4 Na (Na–F–Na 119°) and 4 Ru. Through its 6 F, Ru shares edges with 2 Na, and corners with 8 Na.", "An estimate puts this formula's other structure higher. It rests on a stored DFT result in VASP's r²SCAN, shifted by a fit to the scale of our DFT code's r²SCAN. Only the shift depends on a structure that a learned potential relaxed. The nearest is in space group P-3m1, and is estimated to lie about 80 meV per atom higher.", "The relaxed crystal is itself among the listed phases, one built by analogy with a form of Li₂RuF₆.", "The magnetic order is undecided, since the lowest states are too close to rank with confidence.", "Without a U, the gap in r²SCAN of a compound with moments on an open d shell can be several times too narrow."]}, "run_times": {"relaxation_and_ground_state": ["The learned potential PET-MAD, first guess at the structure, which DFT may not use (18 atoms): 10 s on 4 vCPUs (AMD EPYC).", "Our DFT code, r²SCAN single point, 4 runs (18 atoms): from 15 s (64 k-points, light settings) to 26 s (64 k-points, spin-polarised, light settings) on 4 vCPUs (Intel Xeon), summing to 85 s.", "Our DFT code, r²SCAN single point, 6 runs (spin-polarised): from 8 s (36 atoms, 32 k-points, light settings) to 37 s (36 atoms, 96 k-points) on 16 vCPUs, summing to 1.9 min.", "Our DFT code, r²SCAN relaxation (18 atoms, 64 k-points, spin-polarised, 7 steps): 8 s on 16 vCPUs (AMD EPYC).", "Our DFT code, r²SCAN single point with band energies, 2 runs (36 atoms, 96 k-points, spin-polarised): 39 s (bands at 9 k-points) and 69 s (bands at 64 k-points) on 16 vCPUs (Intel Xeon).", "Together these used 68 vCPU-minutes."]}}